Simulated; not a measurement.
{"formula": "VAuAl", "space_group": "P4/nmm", "property": "plasma frequency and Fermi velocity", "method": {"name": "r²SCAN", "program": "The DFT code and BoltzTraP2 26.3.1", "known_error": "In our tests on 28 metals, its plasma frequencies missed the measured ones by 13% in the median and were mostly too high, most of all in the magnets Fe and FeSn, at 1.7 and 2.6 times the measured."}, "notes": ["BoltzTraP2 interpolated the bands from 216 irreducible k-points. The sums over the Fermi surface are at 300 K, without spin–orbit coupling. The plasma frequency is Drude's, unscreened. All electrons are taken to have one mean free path λ, which isn't calculated. Correlations that make electrons heavier are left out.", "These are the figures of the magnetic order that is given, and can change much with that order."], "caution": "The crystal's structure or ground state is in some doubt; see the notes after the results.", "structure": {"origin_choice": 2, "cell": {"a": 3.202, "c": 8.977}, "sites": [["V", "2c", 0.25, 0.25, 0.0625], ["Au", "2c", 0.25, 0.25, 0.3878], ["Al", "2c", 0.25, 0.25, 0.7635]], "relaxed_in": "r²SCAN", "starting_structure": "a calculated one from the Alexandria database"}, "values": {"plasma_frequency_eV": 4.03, "rms_fermi_velocity_1e5_m_per_s": 4.53, "resistivity_times_mean_free_path_1e-16_ohm_m2": 15.7, "lowest_plasma_frequency_eV": 1.51, "highest_plasma_frequency_eV": 4.82, "resistivity_times_mean_free_path_along_best_axis_1e-16_ohm_m2": 11.2, "resistivity_times_mean_free_path_along_worst_axis_1e-16_ohm_m2": 85.5}, "ground_state": {"method": "r²SCAN", "program": "dft", "energy_above_hull_meV_per_atom": 67, "magnetic_order": "antiferromagnetic"}, "notes_on_the_results": {"notes": ["The plasma frequency is 4.82 eV in the ab plane and 1.51 along c, with a root mean square of 4.03. On their own k-mesh, these sums have 0.46 states per eV and atom at the Fermi level.", "The resistivity times λ is 11.2 × 10⁻¹⁶ Ω m² in the ab plane and 85.5 along c, with a harmonic mean of 15.7.", "The remaining notes are on the crystal's structure and ground state.", "The crystal lies 67 meV per atom above another structure of this formula, one from our own calculations in space group P6_3/mmc.", "Only some starts reach its moments, and DFT often gives such a metal moments that the real one lacks, so this one's may not be real.", "A further run with spin–orbit coupling ended with markedly other moments than the ground state's, which may or may not be the coupling's doing."]}, "run_times": {"this_property": ["r²SCAN single point with band energies (6 atoms, 968 k-points, bands at 90 k-points, spin-polarised): 46 s on 4 vCPUs (AMD EPYC).", "r²SCAN single point with band energies, 2 runs (6 atoms, 968 k-points, spin-polarised): 17 s (bands at 216 k-points) and 28 s (bands at 320 k-points) on 16 vCPUs (AMD EPYC).", "BoltzTraP2, band interpolation and Boltzmann transport, 2 runs (6 atoms, 8 bands): 7 s (216 irreducible k-points) and 8 s (90 irreducible k-points) on 4 vCPUs (AMD EPYC).", "Together these used 16 vCPU-minutes."]}}